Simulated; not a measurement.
{"formula": "HfRuGa5", "space_group": "P4/mmm", "property": "electric field gradients and quadrupole couplings", "method": {"name": "r²SCAN", "program": "dft", "known_error": "In our tests on 74 crystals, 83 quadrupole couplings of various elements lay typically 10% from the measured ones, and within 25% four times in five, though small ones can be far off."}, "notes": ["The gradients are for atoms at rest. Vzz is the tensor's principal value of largest size. A coupling is the size of eQVzz/h, for the isotope's tabulated quadrupole moment Q (Stone, IAEA, INDC(NDS)-0833, 2021). A site's number counts its element's sites in the structure's order.", "Spin–orbit coupling is left out, which can move the gradients at and beside Hf. In our tests it moved some heavy elements' by next to nothing, and Bi's in Bi₂Se₃ by over half."], "caution": "Some of these results are doubtful; see the notes after them.", "structure": {"cell": {"a": 4.186, "c": 6.665}, "sites": [["Hf", "1a", 0, 0, 0], ["Ru", "1b", 0, 0, 0.5], ["Ga", "1c", 0.5, 0.5, 0], ["Ga", "4i", 0, 0.5, 0.2968]], "relaxed_in": "r²SCAN", "starting_structure": "a calculated one from the Alexandria database"}, "values": {"sites": {"Hf": {"Vzz_1e21_V_per_m2": -11.6, "asymmetry": 0.0, "isotope": "177Hf", "quadrupole_coupling_size_MHz": 945, "highest_NQR_line_MHz": 203}, "Ru": {"Vzz_1e21_V_per_m2": 1.45, "asymmetry": 0.0, "isotope": "101Ru", "quadrupole_coupling_size_MHz": 16.2, "highest_NQR_line_MHz": 4.85}, "Ga1": {"Vzz_1e21_V_per_m2": 4.91, "asymmetry": 0.0, "Vzz_axis": "along c", "isotope": "69Ga", "quadrupole_coupling_size_MHz": 20.3, "highest_NQR_line_MHz": 10.1}, "Ga2": {"Vzz_1e21_V_per_m2": 13.4, "asymmetry": 0.6, "Vzz_axis": "at right angles to c", "isotope": "69Ga", "quadrupole_coupling_size_MHz": 55.3, "highest_NQR_line_MHz": 29.2}}}, "ground_state": {"method": "r²SCAN", "program": "dft", "energy_above_hull_meV_per_atom": 45, "magnetic_order": "none"}, "notes_on_the_results": {"notes": ["By Löwdin's projections, Ga1's p orbital along the axis of Vzz holds 0.65 electrons, and the two across it 0.75 each on average; Ga2's p orbital along the axis of Vzz holds 0.52 electrons, and the two across it 0.76 each on average. These counts move charge from anions to cations, so they compare only between sites with like neighbours, and to about 0.03 electron. In our tests such counts followed large changes of a gradient, but not always those of about 10%.", "At Hf and Ru, a coarser mesh of k-points may change the gradient by up to a quarter, or by 0.04 × 10²¹ V/m² where it is small."]}, "run_times": {"this_property": ["r²SCAN single point with electric field gradients (7 atoms, 3,388 k-points): 13 s on 16 vCPUs (AMD EPYC).", "r²SCAN single point with electric field gradients (7 atoms, 1,620 k-points): 24 s on 4 vCPUs (AMD EPYC).", "r²SCAN single point (7 atoms, 720 k-points): 20 s on 4 vCPUs (AMD EPYC).", "Together these used 6.4 vCPU-minutes."]}}